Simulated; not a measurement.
{"formula": "Ni6OF11", "space_group": "Cm", "property": "band gap", "method": {"name": "HSE06, without phonons or spin–orbit coupling", "program": "dft", "known_error": "In our tests on 44 magnetic insulators of 3d metals, HSE06 missed the measured gap, mostly an edge of absorption, by 0.7 eV on average, and was usually too wide."}, "notes": ["Excitations within a partly filled d shell can absorb light far below this gap.", "The remaining notes are on the crystal's structure and ground state.", "r²SCAN+U can choose the wrong magnetic order, or give one to a crystal that really has none."], "structure": {"cell": {"a": 8.975, "b": 6.62, "c": 7.227, "beta": 111.82}, "sites": [["Ni", "2a", 0, 0, 0], ["Ni", "2a", 0.0019, 0, 0.4866], ["Ni", "2a", 0.3234, 0, 0.3275], ["Ni", "2a", 0.3318, 0, 0.8248], ["Ni", "2a", 0.6631, 0, 0.1583], ["Ni", "2a", 0.6675, 0, 0.6576], ["O", "2a", 0.0978, 0, 0.2887], ["F", "2a", 0.2317, 0, 0.0268], ["F", "2a", 0.4349, 0, 0.6249], ["F", "2a", 0.5578, 0, 0.3582], ["F", "2a", 0.7655, 0, 0.9564], ["F", "2a", 0.9021, 0, 0.6958], ["F", "4b", 0.1662, 0.1979, 0.6577], ["F", "4b", 0.3288, 0.3038, 0.3269], ["F", "4b", 0.4981, 0.1974, 0.9911]], "relaxed_in": "r²SCAN+U (U = 2.4 eV on Ni)", "starting_structure": "a calculated one from the Materials Project"}, "values": {"band_gap_eV": 2.92, "gap_type": null, "least_direct_gap_eV": null, "sizes_of_the_largest_moments_within_atomic_spheres_μB": {"Ni": 1.8, "O": 0.81}}, "ground_state": {"method": "r²SCAN+U", "program": "dft", "energy_above_hull_meV_per_atom": 34, "band_gap_eV": 1.45, "magnetic_order": "antiferromagnetic"}, "notes_on_the_results": {"notes": ["Whether the gap is direct is left open, since the calculated cell, of 36 atoms, is nearly 6 copies of a smaller one, whose bands it folds together."]}, "run_times": {"this_property": ["HSE06 single point with band energies (36 atoms, 30 k-points, bands at 6 k-points, spin-polarised): 2.1 min on 32 vCPUs (AMD EPYC)."]}}